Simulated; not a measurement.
{"formula": "Cs6HCl3F2", "space_group": "C2/m", "property": "refractive index and optical absorption", "method": {"name": "r²SCAN+rVV10 by independent particles, moved to HSE06's gap, without excitons, local fields, phonons or spin–orbit coupling", "program": "dft", "known_error": "In our tests on 54 crystals with direct gaps over 1.2 eV, it missed the refractive index measured below the gap by 3% on average, while Abbe numbers were about a quarter too high, and absorption near the edge was often only half the measured."}, "notes": ["The onsets rest on HSE06's gap, which is too narrow in such halides, and leave out excitons, which lower a real edge and so take back part of that error. In our tests on five, that gap lay from 1.5 eV under the measured edge of absorption to 0.3 above it.", "Coordinates of k are in the reciprocal axes of the conventional cell.", "The remaining notes are on the crystal's structure and ground state.", "The gap in r²SCAN+rVV10 is typically 20 to 30% too narrow, by our tests."], "values": {"refractive_index_at_long_wavelengths": 1.6, "electronic_permittivity": 2.56, "refractive_index_at_589_nm": 1.62, "birefringence_at_long_wavelengths": 0.009, "birefringence_at_589_nm": 0.01, "abbe_number": 42, "onset_of_direct_absorption_at_1_per_μm_eV": 4.85, "onset_above_band_gap_eV": 0.17, "onset_of_direct_absorption_at_10_per_μm_eV": 5.36, "direct_absorption_at_589_nm_per_μm": 0, "efficiency_of_an_ideal_solar_cell_0.5_μm_thick_by_direct_absorption_percent": 0.0}, "structure": {"cell": {"a": 7.852, "b": 13.596, "c": 8.033, "beta": 109.01}, "sites": [["Cs", "4i", 0.2725, 0, 0.7894], ["Cs", "8j", 0.2427, 0.1715, 0.2134], ["H", "2a", 0, 0, 0], ["Cl", "2d", 0, 0.5, 0.5], ["Cl", "4h", 0, 0.1626, 0.5], ["F", "4g", 0, 0.3324, 0]], "relaxed_in": "r²SCAN+rVV10", "starting_structure": "a calculated one from the Alexandria database"}, "ground_state": {"method": "r²SCAN+rVV10", "program": "dft", "energy_above_hull_meV_per_atom": 40, "magnetic_order": "none"}, "notes_on_the_results": {"notes": ["Every transition is moved up by 0.86 eV, which makes the least direct gap 4.72 eV, as in HSE06. The band gap in HSE06 is 4.68 eV, and without phonons nothing is absorbed between the two.", "The transition across r²SCAN+rVV10's least direct gap, at the zone-boundary point k = (0, 1, 0), is forbidden or nearly so: its Kane energy 2|p|²/m is under 0.01 eV. The first transition at that point whose mean Kane energy is 1 eV or more lies 2.95 eV higher.", "Some polarisation reaches 1 per μm at 4.81 eV, and at 5.01 eV all of them do, a spread of 0.20 eV. The first polarisation lies perpendicular to the ab plane and the last along a, 89° apart.", "Up to 12 eV, the mean ε₂, smoothed by 0.1 eV, has peaks of 0.75 at 5.7 eV, 1.8 at 8.0 eV, 2.2 at 8.9 eV and 2.6 at 10.4 eV."]}, "run_times": {"this_property": ["HSE06 single point with band energies (12 atoms, 18 k-points, bands at 7 k-points): 19 s on 16 vCPUs (Intel Xeon).", "r²SCAN+rVV10 single point with independent-particle optics (12 atoms, 36 k-points, 115 bands, k·p interpolation between the k-points): 39 s on 4 vCPUs (AMD EPYC).", "r²SCAN+rVV10 single point with independent-particle optics (12 atoms, 36 k-points, 1 k-point for the optics, 33 empty bands): 26 s on 4 vCPUs (AMD EPYC).", "Together these used 9.4 vCPU-minutes."]}}